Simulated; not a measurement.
{"material": "amorphous SiO₂/largely crystalline HfO₂ with an oxide layer of 75% Nb and 25% Dy", "family": "dipole layers between amorphous silica and largely crystalline hafnia", "design": {"dopant": "Dy", "codopant": "Nb", "share": 75}, "added_cations_1e14_per_cm2": {"Dy": 1.81, "Nb": 5.44}, "method": "Learned potentials made this structure. NEP89 quenched the two films, and PET-MAD relaxed them, and then, with every mass set to 25 u, melted the middle of the stack at 5000 K, held it at 3200 K for 4.5 ps, cooled it to 1400 K in 9 ps and then to 100 K, and relaxed it. r²SCAN in our DFT code at 500 eV (PAW, Γ point, dipole correction) then relaxed it for up to 12 steps, towards 0.12 eV/Å. Atoms tagged 0 stayed where the potentials put them, and those tagged 2 moved as one body. The undoped stacks' and crystalline oxides' values were calculated beforehand in our DFT code, with the same PAW files. A threshold shift is the vacuum step of a blank, which is the same stack with a layer of HfO₂, less this stack's. The learned potential is poor for open 4f shells, so it melted Y in place of Dy, and only the DFT relaxation tells the two apart. There Dy is trivalent, with its 4f electrons held in the core, so their levels are left out of the gap.", "check_against_measurements": "This method missed its check: for six elements, differences between mean shifts were 0.32 V off, where 0.25 was allowed and predicting no change gives 0.44. That supports a large change's direction, and not its size. The other quantities are unchecked. Measured with Dy alone, in other stacks: about −0.25 V from a 1 nm cap, of which an unknown share reached the interface (Van Elshocht et al., Journal of Vacuum Science and Technology B 27, 209, 2009). No measured shift was compared for Nb.", "limits": "There is no silicon channel, gate metal or fixed charge, and the layer was put at the interface by hand. The potentials have no explicit long-range electrostatics. PET-MAD's energies favour large dipoles more than r²SCAN's do, so it probably exaggerates differences between layers. The slab's free faces can set its gap. The melt's height is fixed by an assumed volume for each oxide, which the added thickness mostly repeats.", "note": "This is one small glass. Its step scatters from glass to glass by 0.6 to 1.2 V, depending on the layer, so only the mean of many is a prediction. A state's shares are as our DFT code divides it among the atoms, and another division would give other shares.", "caution": "Some of these results are doubtful; see the notes after them.", "zero_of_the_shifts": "The blank only adds HfO₂ to HfO₂, which should shift nothing, yet its vacuum step lies 0.26 ± 0.05 V from that of the stack with no layer, for an unknown cause. So the zero of these shifts is unsure by about that much, and those from the blank were mostly more negative than the measured ones. This layer's mean shift is negative from the blank and positive from the stack with no layer, so the calculation doesn't show which way it moves a threshold.", "threshold_shift_of_all_cells_V": {"mean": -0.151, "standard_error": 0.07, "cells": 128, "mean_from_the_stack_with_no_layer": 0.113}, "r2SCAN": {"vacuum_step_hafnia_less_silica_eV": -1.607, "slab_gap_eV": 3.164, "highest_filled_state_shares": {"O": 0.94, "Si": 0.02, "Hf": 0.02, "Nb": 0.01, "Dy": 0.01}, "lowest_empty_state_shares": {"O": 0.35, "Si": 0.01, "Hf": 0.03, "Nb": 0.61, "Dy": 0.01}, "threshold_shift_V": 0.19, "largest_force_left_eV_per_angstrom": 0.114, "dopants": {"Dy": {"effective_coordination_number": 5.69, "oxygen_bond_angstrom": 2.266, "share_of_its_oxygens_on_Si": 0.4, "share_of_its_oxygens_on_Hf": 0.4}, "Nb": {"effective_coordination_number": 5.06, "oxygen_bond_angstrom": 1.941, "share_of_its_oxygens_on_Si": 0.21, "share_of_its_oxygens_on_Hf": 0.57}}, "Si_O_Si_bridges": 40, "oxygens_on_one_Si": 16, "O_O_bonds": 0}, "structure_from_the_learned_potentials": {"cell_angstrom": [10.5, 10.5, 30.0], "elements": "O O O O O O Si O O O O O Si Si O O Si O O Si O O Si Si O O O Si O Si Si O O O O O Si O O O Si O O Si Si Si O Si Si Si Si Si O O Si Si O O O O O Si O O Si O O O O O O O Hf O Hf Hf O Hf Hf Hf O Hf O O O O O O O Hf Hf O Hf Hf O O O O Hf O O O Hf O O O O Hf O O O O O Hf O O O Hf Hf Hf O Hf O O O Hf Hf O O O O O O O O O O Hf Hf O O O Hf O O O Nb O Nb O Nb O O O O O Nb Dy Nb O O O O O Dy Nb O O O O", "tags": "11011101000011110100001111110101011001101010001011111001111110011000000121112121222212212121211121221121211211122111211112222122112212222121112211111111111111111111111111", "positions_angstrom": [[8.334, 3.348, 12.065], [5.083, 0.818, 17.394], [5.738, 10.232, 6.461], [4.641, 7.955, 13.47], [4.179, 3.591, 15.597], [4.39, 0.917, 10.884], [6.43, 6.566, 7.69], [2.499, 7.553, 11.926], [1.25, 0.537, 7.574], [0.655, 1.933, 5.454], [3.642, 8.702, 6.899], [6.142, 5.999, 9.211], [9.099, 3.692, 13.455], [4.805, 6.277, 10.055], [10.054, 1.329, 9.244], [1.393, 1.955, 14.643], [0.728, 7.141, 8.09], [2.224, 1.73, 9.654], [9.621, 7.134, 5.544], [8.644, 1.46, 8.429], [10.139, 5.967, 7.848], [3.02, 0.403, 5.781], [5.264, 4.385, 16.501], [0.202, 10.173, 12.7], [7.298, 7.994, 13.045], [9.153, 9.975, 13.229], [0.404, 9.143, 11.481], [3.25, 7.028, 13.306], [0.461, 9.756, 5.349], [5.833, 7.968, 12.356], [0.999, 1.764, 8.611], [0.18, 3.746, 13.118], [2.16, 6.698, 7.438], [1.054, 7.437, 9.656], [5.228, 0.155, 13.323], [4.944, 6.432, 6.975], [1.363, 0.512, 5.958], [7.768, 2.427, 9.502], [1.32, 9.854, 13.842], [7.773, 0.113, 8.202], [3.297, 0.486, 9.765], [8.379, 9.39, 6.032], [6.953, 4.716, 19.094], [7.14, 9.61, 7.089], [4.124, 10.233, 6.839], [3.674, 7.267, 7.61], [5.762, 9.21, 11.305], [10.28, 2.947, 6.439], [1.676, 8.397, 10.808], [8.392, 8.729, 14.001], [1.183, 2.45, 13.116], [7.258, 2.609, 11.069], [3.716, 5.484, 13.107], [0.056, 8.493, 7.495], [9.87, 8.713, 6.042], [5.603, 0.254, 11.74], [8.906, 2.443, 14.513], [0.416, 1.232, 12.306], [8.636, 5.014, 14.297], [7.455, 9.642, 15.106], [6.978, 1.071, 11.575], [9.252, 5.818, 6.492], [8.962, 2.128, 6.977], [5.495, 6.68, 11.46], [7.95, 5.471, 15.714], [9.746, 4.379, 5.848], [3.961, 7.389, 9.205], [6.796, 8.162, 7.753], [7.65, 5.815, 6.897], [4.055, 0.388, 8.332], [0.745, 3.134, 7.754], [2.584, 9.603, 10.175], [5.153, 6.689, 23.121], [3.465, 9.984, 19.093], [4.053, 3.998, 11.92], [10.36, 8.494, 20.486], [5.152, 2.805, 24.594], [6.872, 8.355, 20.495], [3.403, 4.101, 24.224], [3.682, 2.168, 16.992], [1.653, 2.805, 24.597], [6.904, 9.352, 24.222], [10.403, 0.322, 22.836], [6.903, 2.851, 22.64], [5.233, 8.911, 16.314], [5.156, 8.057, 24.592], [5.153, 10.497, 24.646], [3.6, 7.257, 18.936], [3.401, 2.85, 22.64], [3.342, 3.234, 20.607], [3.403, 9.351, 24.222], [6.858, 1.667, 19.284], [6.901, 4.101, 24.224], [10.422, 3.176, 20.59], [5.052, 1.692, 20.976], [6.837, 7.141, 18.727], [3.403, 0.323, 22.833], [8.388, 1.328, 17.288], [8.651, 6.687, 23.122], [10.406, 8.102, 22.636], [6.624, 9.682, 18.771], [8.701, 1.74, 21.001], [10.403, 9.349, 24.223], [1.672, 1.729, 20.981], [3.404, 5.574, 22.835], [0.015, 4.663, 19.038], [5.208, 9.558, 20.803], [1.653, 6.687, 23.12], [1.612, 4.301, 20.882], [3.403, 1.953, 19.061], [1.646, 9.497, 20.727], [8.654, 8.056, 24.593], [8.653, 10.498, 24.651], [8.714, 5.7, 19.198], [1.663, 6.972, 20.84], [8.697, 4.263, 20.724], [10.404, 2.849, 22.642], [5.078, 5.637, 19.18], [8.739, 0.633, 19.244], [1.62, 0.57, 19.269], [1.631, 6.273, 17.412], [5.154, 1.438, 23.122], [3.404, 8.1, 22.638], [1.653, 5.247, 24.647], [5.153, 5.247, 24.649], [6.896, 3.208, 20.549], [1.653, 1.437, 23.124], [8.654, 2.806, 24.597], [6.472, 1.464, 15.297], [10.438, 9.903, 18.956], [8.649, 5.247, 24.65], [6.902, 5.573, 22.835], [10.395, 1.869, 19.097], [6.907, 8.102, 22.637], [1.653, 8.056, 24.591], [6.906, 0.325, 22.834], [1.654, 10.496, 24.65], [3.43, 8.462, 20.516], [10.402, 4.101, 24.226], [7.126, 6.914, 15.736], [5.24, 6.953, 20.907], [8.551, 6.974, 20.881], [8.655, 1.438, 23.125], [10.401, 5.573, 22.836], [2.56, 2.824, 12.38], [5.868, 3.383, 11.375], [5.186, 0.504, 19.346], [10.312, 7.178, 18.973], [5.306, 0.057, 15.204], [10.074, 0.044, 15.769], [1.431, 0.2, 15.578], [3.184, 4.758, 19.116], [5.045, 3.564, 17.889], [4.913, 5.912, 17.013], [3.56, 0.654, 15.399], [9.459, 7.803, 14.712], [1.564, 5.791, 19.246], [3.35, 7.49, 16.609], [6.931, 8.22, 17.095], [1.748, 9.079, 16.561], [8.945, 5.701, 16.992], [1.831, 1.26, 17.248], [6.782, 4.365, 15.936], [3.827, 5.02, 10.277], [10.45, 7.65, 16.615], [8.396, 0.989, 15.549], [5.11, 4.251, 20.748], [2.482, 7.169, 14.686], [8.613, 8.747, 17.316], [8.561, 9.537, 20.61]]}, "structure_after_r2SCAN": {"cell_angstrom": [10.5, 10.5, 30.0], "elements": "O O O O O O Si O O O O O Si Si O O Si O O Si O O Si Si O O O Si O Si Si O O O O O Si O O O Si O O Si Si Si O Si Si Si Si Si O O Si Si O O O O O Si O O Si O O O O O O O Hf O Hf Hf O Hf Hf Hf O Hf O O O O O O O Hf Hf O Hf Hf O O O O Hf O O O Hf O O O O Hf O O O O O Hf O O O Hf Hf Hf O Hf O O O Hf Hf O O O O O O O O O O Hf Hf O O O Hf O O O Nb O Nb O Nb O O O O O Nb Dy Nb O O O O O Dy Nb O O O O", "tags": "11011101000011110100001111110101011001101010001011111001111110011000000121112121222212212121211121221121211211122111211112222122112212222121112211111111111111111111111111", "positions_angstrom": [[8.265, 3.336, 11.997], [4.907, 0.793, 17.257], [5.738, 10.232, 6.461], [4.551, 7.936, 13.422], [4.074, 3.546, 15.44], [4.339, 0.918, 10.876], [6.43, 6.566, 7.69], [2.416, 7.586, 11.895], [1.25, 0.537, 7.574], [0.655, 1.933, 5.454], [3.642, 8.702, 6.899], [6.142, 5.999, 9.211], [9.015, 3.683, 13.383], [4.777, 6.237, 10.021], [10.052, 1.332, 9.241], [1.281, 1.941, 14.588], [0.728, 7.141, 8.09], [2.221, 1.743, 9.646], [9.621, 7.134, 5.544], [8.644, 1.46, 8.429], [10.139, 5.967, 7.848], [3.02, 0.403, 5.781], [5.129, 4.345, 16.372], [0.079, 10.187, 12.599], [7.211, 7.962, 12.97], [9.039, 9.962, 13.138], [0.308, 9.175, 11.375], [3.158, 7.012, 13.243], [0.461, 9.756, 5.349], [5.742, 7.945, 12.304], [0.999, 1.764, 8.611], [0.098, 3.76, 13.075], [2.16, 6.698, 7.438], [1.031, 7.414, 9.652], [5.17, 0.116, 13.264], [4.944, 6.432, 6.975], [1.363, 0.512, 5.958], [7.739, 2.426, 9.466], [1.192, 9.836, 13.736], [7.773, 0.113, 8.202], [3.268, 0.484, 9.742], [8.379, 9.39, 6.032], [6.792, 4.666, 18.956], [7.14, 9.61, 7.089], [4.124, 10.233, 6.839], [3.674, 7.267, 7.61], [5.683, 9.181, 11.244], [10.28, 2.947, 6.439], [1.611, 8.423, 10.77], [8.29, 8.713, 13.916], [1.083, 2.45, 13.062], [7.193, 2.59, 11.014], [3.62, 5.47, 13.015], [0.056, 8.493, 7.495], [9.87, 8.713, 6.042], [5.556, 0.227, 11.689], [8.81, 2.438, 14.442], [0.293, 1.253, 12.245], [8.51, 5.006, 14.197], [7.351, 9.611, 15.021], [6.928, 1.044, 11.516], [9.252, 5.818, 6.492], [8.962, 2.128, 6.977], [5.425, 6.633, 11.443], [7.812, 5.446, 15.605], [9.746, 4.379, 5.848], [3.961, 7.389, 9.205], [6.796, 8.162, 7.753], [7.65, 5.815, 6.897], [4.055, 0.388, 8.332], [0.745, 3.134, 7.754], [2.536, 9.608, 10.133], [4.976, 6.658, 22.982], [3.302, 9.931, 18.952], [3.974, 3.964, 11.859], [10.184, 8.458, 20.354], [4.975, 2.774, 24.455], [6.7, 8.32, 20.363], [3.225, 4.07, 24.085], [3.51, 2.159, 16.855], [1.476, 2.775, 24.457], [6.727, 9.322, 24.083], [10.226, 0.292, 22.697], [6.726, 2.821, 22.501], [5.111, 8.876, 16.214], [4.978, 8.027, 24.453], [4.975, 10.467, 24.507], [3.452, 7.214, 18.815], [3.224, 2.82, 22.5], [3.172, 3.196, 20.468], [3.226, 9.321, 24.083], [6.682, 1.617, 19.162], [6.723, 4.071, 24.085], [10.252, 3.137, 20.448], [4.866, 1.653, 20.839], [6.684, 7.096, 18.607], [3.226, 0.293, 22.693], [8.254, 1.312, 17.177], [8.474, 6.657, 22.983], [10.229, 8.071, 22.496], [6.444, 9.636, 18.637], [8.529, 1.711, 20.861], [10.226, 9.318, 24.084], [1.512, 1.696, 20.84], [3.227, 5.543, 22.696], [-0.156, 4.611, 18.895], [5.041, 9.536, 20.672], [1.475, 6.657, 22.981], [1.437, 4.27, 20.744], [3.255, 1.911, 18.922], [1.478, 9.457, 20.592], [8.476, 8.026, 24.454], [8.475, 10.468, 24.512], [8.547, 5.657, 19.075], [1.502, 6.934, 20.706], [8.532, 4.231, 20.594], [10.227, 2.818, 22.503], [4.91, 5.59, 19.05], [8.574, 0.593, 19.113], [1.452, 0.522, 19.134], [1.493, 6.234, 17.299], [4.977, 1.408, 22.982], [3.227, 8.07, 22.498], [1.475, 5.216, 24.508], [4.975, 5.217, 24.51], [6.732, 3.172, 20.406], [1.476, 1.407, 22.984], [8.477, 2.776, 24.458], [6.361, 1.431, 15.226], [10.27, 9.858, 18.831], [8.472, 5.216, 24.511], [6.724, 5.543, 22.695], [10.233, 1.823, 18.963], [6.729, 8.071, 22.497], [1.475, 8.025, 24.452], [6.728, 0.295, 22.695], [1.477, 10.466, 24.51], [3.265, 8.425, 20.382], [10.225, 4.071, 24.087], [6.974, 6.875, 15.606], [5.07, 6.921, 20.778], [8.386, 6.942, 20.75], [8.478, 1.408, 22.986], [10.223, 5.543, 22.697], [2.466, 2.816, 12.331], [5.799, 3.358, 11.322], [5.007, 0.468, 19.216], [10.156, 7.13, 18.851], [5.174, 0.037, 15.14], [9.95, 0.013, 15.667], [1.304, 0.158, 15.47], [3.016, 4.711, 18.976], [4.882, 3.526, 17.758], [4.768, 5.868, 16.889], [3.414, 0.602, 15.263], [9.353, 7.778, 14.616], [1.39, 5.742, 19.123], [3.22, 7.481, 16.515], [6.804, 8.171, 16.975], [1.611, 9.044, 16.485], [8.8, 5.687, 16.884], [1.687, 1.216, 17.136], [6.659, 4.328, 15.841], [3.792, 4.976, 10.203], [10.33, 7.615, 16.518], [8.279, 0.968, 15.442], [4.94, 4.211, 20.612], [2.356, 7.129, 14.606], [8.48, 8.702, 17.224], [8.381, 9.502, 20.472]]}, "notes_on_the_results": {"known_limit": "Where our DFT code holds a lanthanide's 4f shell in the core, it uses pslibrary's PAW files with an added f projector. That projector was set by agreement with VASP, so a repeat in VASP isn't wholly independent. "}, "run_times": ["melt and quench of 2 cells with the learned potential PET-MAD, 64 runs (170 atoms): 2,602 to 6,623 s each on 4 vCPUs (AMD EPYC, Intel Xeon).", "r²SCAN relaxation in our DFT code, 128 runs (170 atoms): 112 to 731 s each on 16 vCPUs (AMD EPYC, Intel Xeon).", "HSE06 single point in our DFT code, 4 runs (170 atoms): 587 to 910 s each on 16 vCPUs (AMD EPYC, Intel Xeon)."]}